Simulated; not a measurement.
{"formula": "Ni2TeSe", "space_group": "Cm", "property": "orbital make-up of the electronic states", "method": {"name": "r²SCAN, with Löwdin's projections of the states", "program": "our DFT code", "known_error": "In our tests on 61 crystals, our DFT code and VASP agreed within 0.05 eV on a centre and 1 point on a share nine times in ten, but another choice of orbitals often changes a share by 10 to 60% of itself, and typically moves a centre by 0.1 eV, or by 0.3 for an early metal's d and 0.7 for a metal's p."}, "notes": ["Our DFT code projects the states on free atoms' orbitals, made orthogonal by Löwdin's method, and our own script averages over energy, so counts and shares are approximate.", "A shell's centre is the mean energy of the middle 80% of its filled states, over all its element's atoms, and its marks are the means around their 10% and 90% points. Its count includes its share of the bonds, so a formally empty shell has one too.", "Energies are from the Fermi level, and states are counted down to −12 eV, or −17 for Te 5s, Te 5p and Se 4p. A shell may have gaps between its marks, so its centre is a mean and needn't be a level. Weight in a distant band can pull a mark far out, and the centre too.", "Densities of states are of both spins, and are converged to about 5%, except beside narrow peaks and in dips. Those at the Fermi level are averaged over about 0.1 eV, so beside a steep edge they take in its tail.", "The rest of the states lies in shells that aren't named, such as most elements' outer s, or in no orbital, as between the atoms. Most metals' empty p shells aren't projected on, so their neighbours' counts and shares take in part of that weight.", "These states are calculated without spin–orbit coupling, which would split Se 4p and Te 5p."], "values": {"filled_shells": {"Ni 3d": {"electrons_per_atom": 8.8, "centre_eV": -2.01, "lower_mark_eV": -4.0, "upper_mark_eV": -0.8}, "Te 5s": {"electrons_per_atom": 1.8, "centre_eV": -11.99, "lower_mark_eV": -12.5, "upper_mark_eV": -8.2}, "Te 5p": {"electrons_per_atom": 4.2, "centre_eV": -3.75, "lower_mark_eV": -5.8, "upper_mark_eV": -0.9}, "Se 4p": {"electrons_per_atom": 4.6, "centre_eV": -4.08, "lower_mark_eV": -5.9, "upper_mark_eV": -0.9}}, "states_at_the_fermi_level_per_eV_per_atom": 0.61, "mean_states_per_eV_per_atom_in_ranges_from_the_fermi_level": {"−1.5 to 0 eV": 1.18, "−0.3 to 0 eV": 0.73, "0 to 0.3 eV": 0.62, "0 to 1.5 eV": 0.61}, "shares_at_the_fermi_level_percent": {"Ni 3d": 53, "Te 5p": 22, "Se 4p": 18, "Te 5s": 1, "the rest": 6}, "states_at_the_fermi_level_per_eV_per_atom_of_its_element": {"Ni 3d": 0.65, "Te 5s": 0.021, "Te 5p": 0.53, "Se 4p": 0.45}}, "structure": {"cell": {"a": 12.769, "b": 4.002, "c": 6.601, "beta": 106.96}, "sites": [["Ni", "2a", 0, 0, 0], ["Ni", "2a", 0.206, 0, 0.0172], ["Ni", "2a", 0.4639, 0, 0.7662], ["Ni", "2a", 0.714, 0, 0.4716], ["Te", "2a", 0.4064, 0, 0.1003], ["Te", "2a", 0.6597, 0, 0.7965], ["Se", "2a", 0.1481, 0, 0.311], ["Se", "2a", 0.8978, 0, 0.6167]], "relaxed_in": "r²SCAN", "starting_structure": "a calculated one from the Alexandria database"}, "ground_state": {"method": "r²SCAN", "program": "our DFT code", "energy_above_hull_meV_per_atom": 74, "magnetic_order": "none"}, "notes_on_the_results": {"notes": ["Within 1.5 eV of the Fermi level the density of states, per eV and atom and averaged over about 0.1 eV, is highest (1.91) at −1.40 eV. It stays above half of that from −2.48 to −0.58 eV, which reaches beyond those 1.5 eV. Within 1.5 eV of the Fermi level it is lowest (0.32) at the upper end of that range."]}, "run_times": {"this_property": ["Our DFT code, r²SCAN single point with density of states (8 atoms, 486 k-points, 3,179-point k-mesh for the density of states): 91 s on 16 vCPUs (AMD EPYC)."]}}